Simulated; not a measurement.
{"formula": "ZrPt7Ge2", "space_group": "I4/mmm", "property": "relaxed structure and formation energy", "method": {"name": "r²SCAN", "program": "our DFT code", "known_error": "On alloys and other crystals with few anions or none in our tests, it missed measured formation enthalpies by 0.05 eV per atom and volumes by 1.5% on average. Its competing phases and elements may have used any of our builds. Put on one zero, their energies agreed within 0.13 meV per atom in nine of ten, but about one magnetic run in fifty ended in another state."}, "notes": ["A learned potential took the relaxation's first steps, and DFT finished it. No distortion of lower symmetry was looked for, except any that an order of spins or orbitals brings, so the crystal may be unstable against one.", "The values with spin–orbit coupling rest on a further run, with no atom moved. All the others leave it out. In our tests on six compounds, our DFT code and VASP differed by 0.01 eV per atom on average in the coupling's effect on the formation energy.", "The hull is built from a list of measured and predicted phases of these elements, in the same method. Most of those were relaxed by a learned potential and then loosely by DFT, which in a few left the potential's cell as it was.", "In our tests the cohesive energies of 22 transition metals missed by 0.4 eV per atom on average, and a compound carries its elements' errors in proportion.", "The states at the Fermi level are averaged over about 0.1 eV.", "A label such as Pt1 counts that element's sites, in the structure's order.", "The formation energy is relative to ω-Zr (lower in r²SCAN than its usual form), fcc Pt and diamond Ge.", "Our list of phases has no other structure of this formula, so none was compared."], "values": {"formation_energy_eV_per_atom": -0.728, "energy_above_hull_meV_per_atom": 0, "cohesive_energy_eV_per_atom": 6.05, "band_gap_eV": 0.0, "states_at_fermi_level_per_eV_per_atom": 0.25, "unenhanced_sommerfeld_coefficient_mJ_per_K2_per_mol_of_atoms": 0.59, "density_g_per_cm3": 16.17, "volume_Å3_per_atom": 16.45, "magnetic_order": "none", "formation_energy_with_spin_orbit_eV_per_atom": -0.686, "band_gap_with_spin_orbit_eV": 0.0, "states_at_fermi_level_with_spin_orbit_per_eV_per_atom": 0.26, "dimensions_of_bonding": 3, "is_polar": false, "nearest_neighbours_Å": {"Pt–Ge": 2.53, "Pt–Pt": 2.84, "Zr–Pt": 2.84}, "neighbours": {"Zr": "12 Pt (8 at 2.84 and 4 at 2.85 Å) [cuboctahedron]", "Pt1": "8 Pt at 2.84 Å and 4 Zr at 2.85 Å [cuboctahedron]", "Pt2": "4 Ge at 2.53 Å and 6 Pt (4 at 2.85 and 2 at 3.06 Å)", "Pt3": "2 Ge at 2.53 Å (106° apart), 2 Zr at 2.84 Å and 7 Pt (2 at 2.84, 4 at 2.85 and 1 at 3.06 Å)", "Ge": "8 Pt at 2.53 Å [cube]"}, "lowest_mixture_of_other_formulas": [{"formula": "Pt2Ge", "space_group": "I4/mmm", "share_of_atoms": 0.6, "formation_energy_eV_per_atom": -0.428, "structure_is_by_analogy": true}, {"formula": "ZrPt3", "space_group": "P6_3/mmc", "share_of_atoms": 0.4, "formation_energy_eV_per_atom": -1.119, "structure_is_from": "the Materials Project"}], "energy_above_that_mixture_meV_per_atom": -24}, "structure": {"cell": {"a": 4.029, "c": 20.274}, "sites": [["Zr", "2a", 0, 0, 0], ["Pt", "2b", 0, 0, 0.5], ["Pt", "4d", 0, 0.5, 0.25], ["Pt", "8g", 0, 0.5, 0.0991], ["Ge", "4e", 0, 0, 0.3254]], "relaxed_in": "r²SCAN", "before_relaxation": {"source": "a guess, made by putting other elements into another crystal's structure, and relaxing or resizing it with learned potentials", "space_group": "I4/mmm", "cell": {"a": 4.012, "c": 20.481}, "sites": [["Zr", "2a", 0, 0, 0], ["Pt", "2b", 0, 0, 0.5], ["Pt", "4d", 0, 0.5, 0.25], ["Pt", "8g", 0, 0.5, 0.0991], ["Ge", "4e", 0, 0, 0.3251]]}}, "notes_on_the_results": {"notes": ["The relaxed crystal is itself among the listed phases, one built by analogy with a form of TmPt₇Ge₂.", "No lower state came from starting with parallel spins.", "Its electrons could fill whole bands, but these overlap the next by at least 1.35 eV."]}, "run_times": {"relaxation_and_ground_state": ["The learned potential PET-MAD, first guess at the structure, which DFT may not use (10 atoms): 18 s on 4 vCPUs (AMD EPYC).", "Our DFT code, r²SCAN single point, 5 runs (10 atoms): from 9 s (243 k-points, light settings) to 17 s (576 k-points) on 4 vCPUs (AMD EPYC), summing to 62 s.", "Our DFT code, r²SCAN relaxation (10 atoms, 243 k-points, 5 steps): 12 s on 16 vCPUs (AMD EPYC).", "Our DFT code, r²SCAN single point with band energies (10 atoms, 256 k-points, bands at 157 k-points): 12 s on 16 vCPUs (AMD EPYC).", "Our DFT code, r²SCAN single point with density of states (10 atoms, 147 k-points, 1,176-point k-mesh for the density of states): 18 s on 4 vCPUs (AMD EPYC).", "Our DFT code, r²SCAN+SOC single point with density of states (10 atoms, 147 k-points, 1,176-point k-mesh for the density of states): 27 s on 16 vCPUs (AMD EPYC).", "Together these used 20 vCPU-minutes."]}}